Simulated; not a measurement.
{"formula": "Ag3P11", "space_group": "Cm", "property": "Bader charges", "method": {"name": "r²SCAN, with Bader's analysis of the density", "program": "our DFT code", "known_error": "In our tests on over 100 crystals, our DFT code's and VASP's mean charges of an element differed by 0.01 e in the median, and by about 0.3 e at most, in perchlorates, where our DFT code's match a calculation with all the electrons."}, "notes": ["Sites are numbered by element in the order of the structure's list, and are given only where an element's atoms differ by 0.05 e or more.", "A Bader charge is not an oxidation state: in a salt it's usually smaller, and in an alloy it also counts how the atoms share the space.", "Our own script averages the atoms' charges, and gives any maximum of the density on a bond between two like atoms of a non-metal or metalloid to those atoms."], "values": {"mean_charges_e": {"Ag": 0.23, "P": -0.06}, "charges_of_unlike_sites_e": {"P1": -0.17, "P2": -0.11, "P3": -0.11, "P4": -0.06, "P5": -0.05, "P6": 0.01, "P7": -0.05}, "mean_basin_volumes_Å3": {"Ag": 21.9, "P": 20.1}}, "structure": {"cell": {"a": 13.048, "b": 7.585, "c": 6.637, "beta": 118.92}, "sites": [["Ag", "2a", 0, 0, 0], ["Ag", "2a", 0.2929, 0, 0.027], ["Ag", "2a", 0.5896, 0, 0.7993], ["P", "2a", 0.0839, 0, 0.7258], ["P", "2a", 0.4926, 0, 0.0499], ["P", "2a", 0.811, 0, 0.0413], ["P", "4b", 0.0217, 0.2443, 0.5283], ["P", "4b", 0.081, 0.2711, 0.2634], ["P", "4b", 0.2635, 0.3506, 0.4993], ["P", "4b", 0.334, 0.2774, 0.2689]], "relaxed_in": "r²SCAN", "starting_structure": "a measured one from the Crystallography Open Database"}, "ground_state": {"method": "r²SCAN", "program": "our DFT code", "energy_above_hull_meV_per_atom": 0, "magnetic_order": "none"}, "notes_on_the_results": {"notes": ["The remaining notes are on the crystal's structure and ground state.", "At its size, the gap in r²SCAN is typically 20 to 40% too narrow, by our tests, and can be under half the real one."]}, "run_times": {"this_property": ["Our DFT code, r²SCAN single point with Bader charges (14 atoms, 144 k-points): 12 s on 16 vCPUs (AMD EPYC)."]}}